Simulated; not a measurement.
{"series": "Capture at the (+1/0) level of a vacancy on a cation's site, in several hosts", "what_changes": "the host", "about": "These values are gathered from the members' own records, and the series may have further members that aren't given here. A pair of members is compared in the methods that have both. The methods disagree on it if two put it in opposite orders, each by more than any stated margin, and it's otherwise too close to tell if one is within that margin. Signs are counted likewise. A percentage is null where the mean size is within the margin. Agreement between methods doesn't show that they're right.", "quantities": [{"quantity": "the level above the valence band, in eV", "methods_and_checks": ["DFT, in supercells of 120 to 224 sites, with the screened hybrid HSE06, r²SCAN with 1/ε∞ of exact exchange (DD-r²SCAN), the middle-range hybrid HISS and plain r²SCAN. Each has its own band edges and its own curves, along the line between the two charges' minima. A small v is a vacancy. HSE06's levels passed their lab check, missing 55 measured ones, mostly in Si, Ge and GaN, by 0.13 eV on average (10% of the gap), while HISS's and r²SCAN's failed it. HSE06's differences within a host missed by 0.14 eV, nearly their own mean size, its only three in oxides were about 0.4 eV too shallow, and no gate oxide or silicon nitride was checked."], "members": [{"member": "v_Al in zinc-blende AlAs", "note": "Its own record has further notes. It's outside the gap in r²SCAN. The search for starts, in HSE06 or r²SCAN, met a state well under its own lowest v_Al(+1), at this charge or another, in which the host had rearranged further or another defect had formed. That state wasn't taken as a start.", "HISS": 0.3, "r²SCAN": -0.13}, {"member": "v_Zn in zinc-blende ZnSe", "note": "Its own record has further notes. It's outside the gap in r²SCAN. The search for starts, in HSE06 or r²SCAN, met a state well under its own lowest v_Zn(+1), at this charge or another, in which the host had rearranged further or another defect had formed. That state wasn't taken as a start.", "DD-r²SCAN": 0.22, "HISS": 0.24, "r²SCAN": -0.03}, {"member": "v_Zn in wurtzite ZnO", "note": "Its own record has further notes. It's outside the gap in r²SCAN.", "DD-r²SCAN": 0.86, "HISS": 0.87, "r²SCAN": -0.18}, {"member": "v_In in bixbyite In₂O₃", "note": "It lies on site 2 of In's 2 kinds (6 O at a mean 2.19 Å in the crystal). Its own record has further notes. The search for starts, in HSE06 or r²SCAN, met a state well under its own lowest v_In(+1), at this charge or another, in which the host had rearranged further or another defect had formed. That state wasn't taken as a start.", "DD-r²SCAN": 1.41, "HISS": 1.37, "r²SCAN": 0.3}, {"member": "v_Zn in crystalline InGaZnO₄, with Ga and Zn ordered in rows", "note": "0 is never the stable charge. Its own record has further notes.", "DD-r²SCAN": 1.86, "HISS": 1.83, "r²SCAN": 0.32}, {"member": "v_Ga in wurtzite GaN", "note": "Its own record has further notes.", "DD-r²SCAN": 1.09, "HISS": 1.28, "r²SCAN": 0.2}, {"member": "v_Zn in zinc-blende ZnS", "note": "It's outside the gap in r²SCAN.", "DD-r²SCAN": 0.4, "HISS": 0.42, "r²SCAN": -0.05}, {"member": "v_Ga in β-Ga₂O₃", "note": "It lies on site 1 of Ga's 2 kinds (4 O at a mean 1.84 Å in the crystal). 0 is never the stable charge. Its own record has further notes."}, {"member": "v_Al in rhombohedral LaAlO₃", "note": "Its own record has further notes. The search for starts, in HSE06 or r²SCAN, met a state well under its own lowest v_Al(+1), at this charge or another, in which the host had rearranged further or another defect had formed. That state wasn't taken as a start.", "DD-r²SCAN": 1.2, "HISS": 1.19}, {"member": "v_La in rhombohedral LaAlO₃", "note": "Its own record has further notes.", "DD-r²SCAN": 0.73, "HISS": 0.71}, {"member": "v_Al in wurtzite AlN", "note": "Its own record has further notes.", "DD-r²SCAN": 1.66, "HISS": 1.67}, {"member": "v_Y in bixbyite Y₂O₃", "note": "Its own record has further notes.", "DD-r²SCAN": 1.71, "HISS": 1.53, "r²SCAN": 0.3}, {"member": "v_Sc in bixbyite Sc₂O₃", "note": "It lies on site 2 of Sc's 2 kinds (6 O at a mean 2.12 Å in the crystal). Its own record has further notes."}, {"member": "v_Hf in monoclinic HfO₂", "note": "Its own record has further notes.", "DD-r²SCAN": 1.23, "HISS": 1.26}, {"member": "v_B in cubic BN", "note": "Its own record has further notes. It's outside the gap in r²SCAN.", "DD-r²SCAN": 0.69, "HISS": 0.75, "r²SCAN": -0.22}, {"member": "v_Zr in zircon, ZrSiO₄", "note": "Its own record has further notes.", "DD-r²SCAN": 1.86, "HISS": 1.75, "r²SCAN": 0.36}, {"member": "v_Mg in rock-salt MgO", "note": "Its own record has further notes. It's outside the gap in r²SCAN.", "DD-r²SCAN": 1.4, "HISS": 0.81, "r²SCAN": -0.08}, {"member": "v_Al in θ-Al₂O₃", "note": "It lies on site 1 of Al's 2 kinds (4 O at a mean 1.77 Å in the crystal). Its own record has further notes. It's outside the gap in r²SCAN.", "DD-r²SCAN": 1.69, "HISS": 1.5, "r²SCAN": -0.38}, {"member": "v_Si in orthorhombic Si₂N₂O", "DD-r²SCAN": 2.17, "HISS": 1.71, "r²SCAN": 0.6}, {"member": "v_Hf in hafnon, HfSiO₄", "note": "Its own record has further notes.", "DD-r²SCAN": 1.8, "HISS": 1.61, "r²SCAN": 0.23}, {"member": "v_Si in hafnon, HfSiO₄", "note": "Its own record has further notes. Its +1 is a form that was reached from a neighbouring charge, 1.54 eV (21% of the gap) under the search's, and other members may have such a form uncounted. The search for starts, in HSE06 or r²SCAN, met a state well under its own lowest v_Si(+1), at this charge or another, in which the host had rearranged further or another defect had formed. That state wasn't taken as a start. The search for starts, in HSE06 or r²SCAN, met a state well under its own lowest v_Si(0), at this charge or another, in which the host had rearranged further or another defect had formed. That state wasn't taken as a start.", "DD-r²SCAN": 2.47, "HISS": 2.31}, {"member": "v_Ca in fluorite CaF₂", "note": "Its own record has further notes.", "HISS": 1.66}, {"member": "v_Be in wurtzite BeO", "note": "Its own record has further notes.", "DD-r²SCAN": 2.29, "HISS": 1.65, "r²SCAN": 0.47}]}, {"quantity": "the mean of the two charges' relaxation energies, in eV"}, {"quantity": "the classical barrier to capturing an electron, in eV, where the level is in the gap and the curves give one under 2.5", "methods_and_checks": ["DFT, in supercells of 120 to 224 sites, with the screened hybrid HSE06, r²SCAN with 1/ε∞ of exact exchange (DD-r²SCAN), the middle-range hybrid HISS and plain r²SCAN. Each has its own band edges and its own curves, along the line between the two charges' minima. A small v is a vacancy. These missed their lab check: half of 16 in HSE06 were 0.12 to 2.3 eV where the measured activation energy is under 0.09, so a high one doesn't show that the real capture is slow."], "members": [{"member": "v_Al in zinc-blende AlAs", "note": "Its own record has further notes. HSE06's is over 2.5."}, {"member": "v_Zn in zinc-blende ZnSe", "note": "Its own record has further notes. HSE06's is over 2.5."}, {"member": "v_Zn in wurtzite ZnO", "note": "Its own record has further notes. HSE06's is not found, as the level stops moving. HISS's rests on an extended curve. In HSE06 the carrier moves to other atoms on the way to the conduction band, and the curves follow it."}, {"member": "v_In in bixbyite In₂O₃", "note": "It lies on site 2 of In's 2 kinds (6 O at a mean 2.19 Å in the crystal). Its own record has further notes."}, {"member": "v_Zn in crystalline InGaZnO₄, with Ga and Zn ordered in rows", "note": "0 is never the stable charge. Its own record has further notes. r²SCAN's rests on an extended curve.", "DD-r²SCAN": 0.05}, {"member": "v_Ga in wurtzite GaN", "note": "Its own record has further notes. HSE06's is 1.0 to 2.2, by whether the extension is straight or follows the carrier's eigenvalue, whose 1.0 is usually the nearer. In HSE06 v_Ga(0) changes its electronic state on the way to the conduction band, probably as its remaining hole hops to the carrier's atom."}, {"member": "v_Zn in zinc-blende ZnS", "note": "HSE06's is over 2.5."}, {"member": "v_Ga in β-Ga₂O₃", "note": "It lies on site 1 of Ga's 2 kinds (4 O at a mean 1.84 Å in the crystal). 0 is never the stable charge. Its own record has further notes. HSE06's, DD-r²SCAN's, HISS's and r²SCAN's rest on an extended curve."}, {"member": "v_Al in rhombohedral LaAlO₃", "note": "Its own record has further notes. HSE06's, DD-r²SCAN's and HISS's rest on an extended curve."}, {"member": "v_La in rhombohedral LaAlO₃", "note": "Its own record has further notes. HSE06's is over 2.5. In HSE06 the carrier moves to other atoms on the way to the conduction band, and the curves follow it."}, {"member": "v_Al in wurtzite AlN", "note": "Its own record has further notes. HSE06's is over 2.5."}, {"member": "v_Y in bixbyite Y₂O₃", "note": "Its own record has further notes. HSE06's and HISS's rest on an extended curve."}, {"member": "v_Sc in bixbyite Sc₂O₃", "note": "It lies on site 2 of Sc's 2 kinds (6 O at a mean 2.12 Å in the crystal). Its own record has further notes. HSE06's is over 2.5. In HSE06 v_Sc(0) changes its electronic state on the way to the conduction band, probably as its remaining hole hops to the carrier's atom."}, {"member": "v_Hf in monoclinic HfO₂", "note": "Its own record has further notes."}, {"member": "v_B in cubic BN", "note": "Its own record has further notes. HSE06's is over 2.5."}, {"member": "v_Zr in zircon, ZrSiO₄", "note": "Its own record has further notes. HSE06's is over 2.5."}, {"member": "v_Mg in rock-salt MgO", "note": "Its own record has further notes. HSE06's is over 2.5. In HSE06 the carrier moves to other atoms on the way to the conduction band, and the curves follow it."}, {"member": "v_Al in θ-Al₂O₃", "note": "It lies on site 1 of Al's 2 kinds (4 O at a mean 1.77 Å in the crystal). Its own record has further notes. HSE06's rests on an extended curve."}, {"member": "v_Si in orthorhombic Si₂N₂O", "note": "HSE06's is over 2.5."}, {"member": "v_Hf in hafnon, HfSiO₄", "note": "Its own record has further notes. HSE06's is over 2.5."}, {"member": "v_Si in hafnon, HfSiO₄", "note": "Its own record has further notes. Its +1 is a form that was reached from a neighbouring charge, 1.54 eV (21% of the gap) under the search's, and other members may have such a form uncounted. HSE06's is over 2.5."}, {"member": "v_Ca in fluorite CaF₂", "note": "Its own record has further notes. HSE06's rests on an extended curve."}, {"member": "v_Be in wurtzite BeO", "note": "Its own record has further notes. HSE06's is over 2.5."}]}, {"quantity": "the classical barrier to capturing a hole, in eV, where the level is in the gap and the curves give one under 2.5", "methods_and_checks": ["DFT, in supercells of 120 to 224 sites, with the screened hybrid HSE06, r²SCAN with 1/ε∞ of exact exchange (DD-r²SCAN), the middle-range hybrid HISS and plain r²SCAN. Each has its own band edges and its own curves, along the line between the two charges' minima. A small v is a vacancy. These missed their lab check: half of 16 in HSE06 were 0.12 to 2.3 eV where the measured activation energy is under 0.09, so a high one doesn't show that the real capture is slow."], "members": [{"member": "v_Al in zinc-blende AlAs", "note": "Its own record has further notes.", "DD-r²SCAN": 0.0, "HISS": 0.0}, {"member": "v_Zn in zinc-blende ZnSe", "note": "Its own record has further notes. HSE06's, DD-r²SCAN's and HISS's rest on an extended curve.", "DD-r²SCAN": 0.0}, {"member": "v_Zn in wurtzite ZnO", "note": "Its own record has further notes. DD-r²SCAN's rests on an extended curve.", "DD-r²SCAN": 0.0, "HISS": 0.0}, {"member": "v_In in bixbyite In₂O₃", "note": "It lies on site 2 of In's 2 kinds (6 O at a mean 2.19 Å in the crystal). Its own record has further notes. HSE06's, DD-r²SCAN's and HISS's rest on an extended curve.", "DD-r²SCAN": 0.05}, {"member": "v_Zn in crystalline InGaZnO₄, with Ga and Zn ordered in rows", "note": "0 is never the stable charge. Its own record has further notes. HSE06's, DD-r²SCAN's, HISS's and r²SCAN's rest on an extended curve.", "DD-r²SCAN": 0.05, "r²SCAN": 0.07}, {"member": "v_Ga in wurtzite GaN", "note": "Its own record has further notes. HSE06's and DD-r²SCAN's rest on an extended curve.", "DD-r²SCAN": 0.07, "r²SCAN": 0.02}, {"member": "v_Zn in zinc-blende ZnS", "note": "HSE06's, DD-r²SCAN's and HISS's rest on an extended curve.", "DD-r²SCAN": 0.0, "HISS": 0.0}, {"member": "v_Ga in β-Ga₂O₃", "note": "It lies on site 1 of Ga's 2 kinds (4 O at a mean 1.84 Å in the crystal). 0 is never the stable charge. Its own record has further notes. HSE06's, DD-r²SCAN's and r²SCAN's rest on an extended curve."}, {"member": "v_Al in rhombohedral LaAlO₃", "note": "Its own record has further notes. HSE06's, DD-r²SCAN's, HISS's and r²SCAN's rest on an extended curve.", "DD-r²SCAN": 0.0}, {"member": "v_La in rhombohedral LaAlO₃", "note": "Its own record has further notes. HSE06's, DD-r²SCAN's and HISS's rest on an extended curve.", "HISS": 0.07}, {"member": "v_Al in wurtzite AlN", "note": "Its own record has further notes.", "r²SCAN": 0.0}, {"member": "v_Y in bixbyite Y₂O₃", "note": "Its own record has further notes. DD-r²SCAN's, HISS's and r²SCAN's rest on an extended curve. In HSE06 the carrier moves to other atoms on the way to the valence band, and the curves follow it.", "DD-r²SCAN": 0.03, "HISS": 0.0, "r²SCAN": 0.03}, {"member": "v_Sc in bixbyite Sc₂O₃", "note": "It lies on site 2 of Sc's 2 kinds (6 O at a mean 2.12 Å in the crystal). Its own record has further notes. DD-r²SCAN's, HISS's and r²SCAN's rest on an extended curve.", "DD-r²SCAN": 0.02, "HISS": 0.0, "r²SCAN": 0.05}, {"member": "v_Hf in monoclinic HfO₂", "note": "Its own record has further notes. HSE06's, DD-r²SCAN's and r²SCAN's rest on an extended curve.", "DD-r²SCAN": 0.0, "HISS": 0.0}, {"member": "v_B in cubic BN", "note": "Its own record has further notes.", "DD-r²SCAN": 0.08, "HISS": 0.08}, {"member": "v_Zr in zircon, ZrSiO₄", "note": "Its own record has further notes. HSE06's, DD-r²SCAN's, HISS's and r²SCAN's rest on an extended curve.", "DD-r²SCAN": 0.02, "HISS": 0.0}, {"member": "v_Mg in rock-salt MgO", "note": "Its own record has further notes. HSE06's, DD-r²SCAN's and HISS's rest on an extended curve.", "DD-r²SCAN": 0.0, "HISS": 0.06}, {"member": "v_Al in θ-Al₂O₃", "note": "It lies on site 1 of Al's 2 kinds (4 O at a mean 1.77 Å in the crystal). Its own record has further notes. HSE06's rests on an extended curve."}, {"member": "v_Si in orthorhombic Si₂N₂O", "note": "DD-r²SCAN's and r²SCAN's rest on an extended curve.", "HISS": 0.09}, {"member": "v_Hf in hafnon, HfSiO₄", "note": "Its own record has further notes. HSE06's, DD-r²SCAN's and r²SCAN's rest on an extended curve.", "DD-r²SCAN": 0.02, "HISS": 0.0, "r²SCAN": 0.09}, {"member": "v_Si in hafnon, HfSiO₄", "note": "Its own record has further notes. Its +1 is a form that was reached from a neighbouring charge, 1.54 eV (21% of the gap) under the search's, and other members may have such a form uncounted. HSE06's, DD-r²SCAN's and HISS's rest on an extended curve.", "HISS": 0.06}, {"member": "v_Ca in fluorite CaF₂", "note": "Its own record has further notes. HSE06's and HISS's rest on an extended curve.", "HISS": 0.07}, {"member": "v_Be in wurtzite BeO", "note": "Its own record has further notes. HSE06's rests on an extended curve. In DD-r²SCAN and HISS the carrier moves to other atoms on the way to the valence band, and the curves follow it.", "HISS": 0.07}]}]}